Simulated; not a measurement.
{"series": "The intrinsic stacking fault on (1 1 1) in zinc-blende GaP, by free carriers", "what_changes": "the free carriers", "about": "These values are gathered from the members' own records, and the series may have further members that aren't given here. A pair of members is compared in the methods that have both. The methods disagree on it if two put it in opposite orders, each by more than any stated margin, and it's otherwise too close to tell if one is within that margin. Signs are counted likewise. A percentage is null where the mean size is within the margin. Agreement between methods doesn't show that they're right.", "quantities": [{"quantity": "the fault's energy, in mJ/m²", "methods_and_checks": [{"for": ["10×10²⁰ free electrons per cm³", "2×10²⁰ free electrons per cm³", "2×10²⁰ free holes per cm³", "10×10²⁰ free holes per cm³"], "about": "r²SCAN relaxed a member in the DFT code, with plane waves and PAW, and any other functional is a single point on that structure, scaled to its own volume but for HSE06 and TASK. The carriers have a uniform background of opposite charge in place of dopants, in the neutral crystal's lattice. The smearing weakens their binding, and a deep level can draw only on the carriers of this short cell. Against measured intrinsic, I2 and single Shockley faults in 20 semiconductors, the median error was 10% (6 mJ/m²) in r²SCAN, 11% in HSE06, 18% in PBEsol and 29% in LDA. r²SCAN missed by a factor of 1.7 to 4.6 in ZnO, where it was low, and in GaN, InN, BeO, ZnS and ZnSe, where it was high. Other stackings' energies weren't checked. The effect of strain or of carriers hasn't been checked against measurements."}, {"for": ["none"], "about": "r²SCAN relaxed a member in the DFT code, with plane waves and PAW, and any other functional is a single point on that structure, scaled to its own volume but for HSE06 and TASK. Against measured intrinsic, I2 and single Shockley faults in 20 semiconductors, the median error was 10% (6 mJ/m²) in r²SCAN, 11% in HSE06, 18% in PBEsol and 29% in LDA. r²SCAN missed by a factor of 1.7 to 4.6 in ZnO, where it was low, and in GaN, InN, BeO, ZnS and ZnSe, where it was high. Other stackings' energies weren't checked."}], "members": [{"member": "10×10²⁰ free electrons per cm³", "r2SCAN": 32.8, "HSE06": 32.7, "PBEsol": 24.9, "LDA": 29.6}, {"member": "2×10²⁰ free electrons per cm³", "r2SCAN": 44.3, "HSE06": 38.5, "PBEsol": 36.0, "LDA": 39.3}, {"member": "none", "r2SCAN": 47.0, "HSE06": 39.1, "PBEsol": 38.5, "LDA": 41.2}, {"member": "2×10²⁰ free holes per cm³", "r2SCAN": 46.0, "HSE06": 37.0, "PBEsol": 37.6, "LDA": 40.3}, {"member": "10×10²⁰ free holes per cm³", "r2SCAN": 43.8, "HSE06": 34.5, "PBEsol": 35.6, "LDA": 38.2}], "agreement": {"margin": 2.0, "all methods": {"on_each_member's_sign": {"agree": 5, "disagree": 0}, "on_each_pair's_order": {"agree": 4, "disagree": 0, "too_close_to_tell": 6}}, "HSE06 against r2SCAN": {"on_each_member's_sign": {"agree": 5, "disagree": 0}, "on_each_pair's_order": {"agree": 5, "disagree": 0, "too_close_to_tell": 5}, "mean_difference": -6.42, "mean_absolute_difference_as_percent_of_the_mean_size": 15.0, "mean_absolute_difference_in_changes_between_members_as_percent_of_their_mean_size": 70.6}, "PBEsol against r2SCAN": {"on_each_member's_sign": {"agree": 5, "disagree": 0}, "on_each_pair's_order": {"agree": 6, "disagree": 0, "too_close_to_tell": 4}, "mean_difference": -8.26, "mean_absolute_difference_as_percent_of_the_mean_size": 19.3, "mean_absolute_difference_in_changes_between_members_as_percent_of_their_mean_size": 4.6}, "LDA against r2SCAN": {"on_each_member's_sign": {"agree": 5, "disagree": 0}, "on_each_pair's_order": {"agree": 6, "disagree": 0, "too_close_to_tell": 4}, "mean_difference": -5.06, "mean_absolute_difference_as_percent_of_the_mean_size": 11.8, "mean_absolute_difference_in_changes_between_members_as_percent_of_their_mean_size": 19.3}}}]}